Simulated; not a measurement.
{"formula": "LiPuO2(PO4)", "space_group": "P-1", "property": "effective masses", "method": {"name": "r²SCAN without spin–orbit coupling or phonons, as the bare bands' conductivity masses, averaged over each edge's carriers at 300 K", "program": "The DFT code and BoltzTraP2 26.3.1"}, "notes": ["A carrier's mass is the harmonic mean over directions.", "The distance to the next band is the least at one k-point, among the states within 0.1 eV of the edge.", "A density-of-states mass is that of one band with both spins which would hold as many carriers.", "The moments are held in their order, which a real crystal may have lost at 300 K. Another order, even of nearly the same energy, can halve or double a heavy mass.", "Values are capped at 50 mₑ. A heavier mass is only rough, and the interpolation's noise can make it far too light.", "In reality an actinide's 5f bands are much changed by spin–orbit coupling and by correlation, which are left out, so the figures for any edge that is made of them are only a rough guide.", "Coordinates of k are in the reciprocal axes of the conventional cell.", "The remaining notes are on the crystal's structure and ground state.", "A partly filled 5f shell has several states in r²SCAN, and a calculation can end in one that is up to 0.1 eV per atom above the lowest, with another gap and another ranking of the magnetic orders.", "r²SCAN puts the filled 5f levels of plutonium too high and the empty ones too low, so the real gap may be much wider than r²SCAN's, as it was by 1.5 to 2 eV in our tests of three dioxides.", "With spin–orbit coupling a gap in r²SCAN is usually too narrow, so it needn't be nearer the real one than the gap without.", "r²SCAN can choose the wrong magnetic order, or give one to a crystal that really has none."], "caution": "Some of these results are doubtful; see the notes after them.", "structure": {"cell": {"a": 4.931, "b": 5.07, "c": 9.942, "alpha": 89.99, "beta": 82.65, "gamma": 74.74}, "sites": [["Li", "2i", 0.0631, 0.5475, 0.2288], ["Pu", "1a", 0, 0, 0], ["Pu", "1h", 0.5, 0.5, 0.5], ["P", "2i", 0.4289, 0.9719, 0.2557], ["O", "2i", 0.1695, 0.532, 0.5972], ["O", "2i", 0.2316, 0.6759, 0.0083], ["O", "2i", 0.2217, 0.1466, 0.1649], ["O", "2i", 0.2769, 0.1476, 0.8279], ["O", "2i", 0.3107, 0.7356, 0.3136], ["O", "2i", 0.4521, 0.1527, 0.3738]], "relaxed_in": "r²SCAN", "starting_structure": "a guess, made by putting other elements into another crystal's structure, and relaxing or resizing it with learned potentials"}, "values": {"electron_mass_mₑ": 19, "electron_masses_by_direction_mₑ": {"at 5° from b": 7.5, "at 12° from [101]": 40, "at 26° from the normal to the bc plane": "over 50"}, "electron_density_of_states_mass_mₑ": 9.6, "effective_density_of_conduction_states_at_300_K_per_cm3": 7.5e+20, "conduction_bottom_at": "zone-boundary point k = (0.5, 0.5, 0)", "distance_to_the_next_conduction_band_of_its_spin_eV": 0.04, "distance_to_the_conduction_bottom_of_the_other_spin_eV": 0.32, "hole_mass_mₑ": 8.9, "hole_masses_by_direction_mₑ": {"at 2° from [1−1−1]": 3.2, "at 13° from [110]": "over 50", "at 29° from [1−10]": "over 50"}, "hole_density_of_states_mass_mₑ": 11, "effective_density_of_valence_states_at_300_K_per_cm3": 9.1e+20, "valence_top_at": "zone-boundary point k = (0.5, 0.5, 0)", "distance_to_the_next_valence_band_of_its_spin_eV": 0.05, "distance_to_the_valence_top_of_the_other_spin_eV": 0.3}, "ground_state": {"method": "r²SCAN", "program": "dft", "energy_above_hull_meV_per_atom": 0, "magnetic_order": "ferromagnetic", "kind_of_order_is_decided_in_this_method": false}, "notes_on_the_results": {"notes": ["Electrons, whose edge lies at the zone-boundary point k = (0.5, 0.5, 0): 7.50 mₑ at 5° from b, 40.4 at 12° from [101] and 310 at 26° from the normal to the bc plane, with a harmonic mean of 18.6. Their density-of-states mass, that of one band with both spins which would hold as many carriers as all their valleys do, is 9.61 mₑ. At the edge's own wavevector, the next band of its spin lies 0.23 eV higher. Among the states within 0.1 eV of the edge, that vertical distance falls to about 0.04 eV. The other spin's edge lies about 0.32 eV higher.", "Holes, whose edge lies at the zone-boundary point k = (0.5, 0.5, 0): 3.16 mₑ at 2° from [1−1−1], 70 at 13° from [110] and 160 at 29° from [1−10], with a harmonic mean of 8.91. Their density-of-states mass, that of one band with both spins which would hold as many carriers as all their valleys do, is 11.0 mₑ. At the edge's own wavevector, the next band of its spin lies 0.19 eV lower. Among the states within 0.1 eV of the edge, that vertical distance falls to about 0.05 eV. The other spin's edge lies about 0.30 eV lower.", "HSE06 puts the valence top at zone-boundary point k = (0.5, 0, 0.5), so the holes' masses may differ from these.", "The gap of these bands, 1.50 eV, is well under HSE06's, 3.16, so their edges may be other states than the real ones, or have other shapes.", "The remaining notes are on the crystal's structure and ground state.", "The ground state's moments on plutonium are the spins alone, without the orbital moments that spin–orbit coupling brings. The real moments on plutonium, and their order, may be quite different, or they may vanish.", "The magnetic order is undecided, since the lowest states are too close to rank with confidence.", "The gap depends on the order: in r²SCAN and on the same k-points, another state, with opposed spins and no net moment, has a gap that is 0.12 eV wider."], "on_the_method": {"known_error": "We have no test on magnets or on bands as narrow as its electrons' and holes', whose masses depend strongly on the functional, and whose real carriers often hop as small polarons."}}, "run_times": {"this_property": ["r²SCAN single point with band energies, 5 runs (18 atoms, 168 k-points, spin-polarised): from 41 s (bands at 114 k-points) to 2.1 min (bands at 170 k-points) on 16 vCPUs, summing to 6.7 min.", "BoltzTraP2, band interpolation and Boltzmann transport (18 atoms, 14 bands, 559 irreducible k-points): 15 s on 4 vCPUs (AMD EPYC).", "Together these used 1.8 vCPU-hours."]}}